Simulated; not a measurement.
{"formula": "SrInF5", "space_group": "C2/c", "property": "relaxed structure and formation energy", "method": {"name": "r²SCAN", "program": "dft", "known_error": "On oxides and halides in our tests, it missed measured formation enthalpies by 0.07 eV per atom and volumes by 1% on average. Its competing phases and elements may have used any of our builds. Put on one zero, their energies agreed within 0.13 meV per atom in nine of ten, but about one magnetic run in fifty ended in another state."}, "notes": ["A learned potential took the relaxation's first steps, and DFT finished it. No distortion of lower symmetry was looked for, except any that an order of spins or orbitals brings, so the crystal may be unstable against one.", "The hull is built from a list of measured and predicted phases of these elements, in the same method. Most of those were relaxed by a learned potential and then loosely by DFT, which in a few left the potential's cell as it was.", "A label such as F1 counts that element's sites, in the structure's order.", "The formation energy is relative to fcc Sr (ferromagnetic in r²SCAN, unlike the real metal; the moments lower that metal by about 8 meV per Sr atom), tetragonal In and F₂ molecules.", "The gap of a halide in r²SCAN is typically 25 to 35% too narrow, by our tests."], "values": {"formation_energy_eV_per_atom": -3.451, "energy_above_hull_meV_per_atom": 0, "cohesive_energy_eV_per_atom": 4.68, "band_gap_eV": 5.44, "gap_is_direct": true, "least_direct_gap_eV": 5.44, "density_g_per_cm3": 5.54, "volume_Å3_per_atom": 12.74, "magnetic_order": "none", "dimensions_of_bonding": 3, "is_polar": false, "nearest_neighbours_Å": {"In–F": 2.14, "Sr–F": 2.52}, "neighbours": {"Sr": "10 F at 2.52 to 2.85 Å", "In": "8 F at 2.14 to 2.25 Å [InF₈ square antiprism]", "F1": "2 In at 2.25 Å (142° apart) and 2 Sr at 2.85 Å", "F2": "1 In at 2.16 Å and 3 Sr (2 at 2.54 and 1 at 2.58 Å)", "F3": "2 In at 2.14 and 2.21 Å (111° apart) and 1 Sr at 2.52 Å"}, "shortest_distances_of_other_pairs_Å": {"In–In": 3.59, "Sr–In": 3.71}, "lowest_mixture_of_other_formulas": [{"formula": "Sr2InF7", "space_group": "P2_1/c", "share_of_atoms": 0.714, "formation_energy_eV_per_atom": -3.703, "structure_is_from": "the Materials Project"}, {"formula": "InF3", "space_group": "R-3c", "share_of_atoms": 0.286, "formation_energy_eV_per_atom": -2.804, "structure_is_from": "the Materials Project"}], "energy_above_that_mixture_meV_per_atom": -4}, "structure": {"cell": {"a": 4.264, "b": 15.231, "c": 5.497, "beta": 92.7}, "sites": [["Sr", "4e", 0, 0.1726, 0.25], ["In", "4e", 0, 0.4244, 0.25], ["F", "4e", 0, 0.8763, 0.25], ["F", "8f", 0.0095, 0.3139, 0.0044], ["F", "8f", 0.2346, 0.4658, 0.5988]], "relaxed_in": "r²SCAN", "before_relaxation": {"source": "a calculated one, made by putting other elements into a structure from the Materials Project or the Crystallography Open Database and relaxing it with the learned potential PET-OMat", "space_group": "C2/c", "cell": {"a": 4.279, "b": 15.523, "c": 5.654, "beta": 93.02}, "sites": [["Sr", "4e", 0, 0.1733, 0.25], ["In", "4e", 0, 0.4254, 0.25], ["F", "4e", 0, 0.8778, 0.25], ["F", "8f", 0.0096, 0.3139, 0.0068], ["F", "8f", 0.2333, 0.4645, 0.5992]]}}, "notes_on_the_results": {"notes": ["Through its 10 F, Sr shares faces with 2 In, edges with 6 Sr and 3 In, and corners with 2 Sr and 2 In. Through its 8 F, In shares faces with 2 Sr, edges with 3 Sr and 2 In, and corners with 2 Sr and 2 In.", "Another structure of this formula, one from Alexandria in space group C2/c too but with its atoms arranged differently, lies 51 meV per atom above the crystal.", "No moments survive from a start with parallel spins.", "The band gap is direct, at Γ."]}, "run_times": {"relaxation_and_ground_state": ["The learned potential PET-MAD, first guess at the structure, which DFT may not use (14 atoms): 16 s on 4 vCPUs (AMD EPYC).", "r²SCAN single point, 2 runs (14 atoms): 11 s (216 k-points) and 16 s (60 k-points, spin-polarised) on 4 vCPUs.", "r²SCAN relaxation (14 atoms, 60 k-points, 5 steps): 12 s on 4 vCPUs (Intel Xeon 6975P-C).", "r²SCAN single point with band energies, 2 runs (14 atoms, 60 k-points): 6 s (bands at 5 k-points) and 32 s (bands at 119 k-points) on 4 vCPUs (Intel Xeon).", "Together these used 6.2 vCPU-minutes."]}}